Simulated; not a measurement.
{"formula": "GaAs", "space_group": "F-43m", "property": "the elastic constants, and the bulk, shear and Young's moduli, in a hybrid", "method": {"name": "small strains in a hybrid, starting from the crystal as relaxed in B3LYP", "program": "dft", "run_in": "B3LYP", "as_run": ["The DFT code strained the relaxed crystal in B3LYP. Its stresses are corrected for a coarse k-mesh by runs of r²SCAN."], "in_general": "The crystal is strained slightly along each independent direction, in the hybrid that relaxed it and its own magnetic order. Each cell's atoms are relaxed on a coarse k-mesh, and r²SCAN's change of stress on a fine one corrects for that, except in a magnetic or correlated insulator, or where a strain nearly closes r²SCAN's gap. The moduli are Hill's means at 0 K. The DFT code relaxes the crystal and each strained cell's atoms, and gives the stresses. Our own scripts combine them and fit the constants."}, "notes": ["The DFT code strained the relaxed crystal in B3LYP. Its stresses are corrected for a coarse k-mesh by runs of r²SCAN."], "values": {"bulk_modulus_in_GPa": 62, "shear_modulus_in_GPa": 46, "Young's_modulus_in_GPa": 110}, "structure": {"cell": {"a": 5.763}, "sites": [["Ga", "4a", 0, 0, 0], ["As", "4c", 0.25, 0.25, 0.25]], "relaxed_in": "B3LYP", "starting_structure": "a measured one from the Crystallography Open Database"}, "notes_on_the_results": {"notes": ["Elastic constants in GPa (atoms relaxed under strains of about 1%): C₁₁ = 106, C₁₂ = 40.2, C₄₄ = 56.8.", "A polycrystal, by Hill's mean: bulk modulus 62.2 GPa, shear modulus 45.7 GPa, Young's modulus 110 GPa, Poisson's ratio 0.20.", "Held at the hybrid's lattice and not its own, and with its atoms relaxed, r²SCAN gives a bulk modulus of 56.9 GPa and a shear modulus of 44.7 GPa."]}, "run_times": {"this_calculation": ["r²SCAN relaxation in a fixed cell for the elastic constants, 3 runs (2 atoms, 10×10×10 k-mesh): from 4 s (1 step) to 28 s (3 steps) on 4 vCPUs (AMD EPYC), summing to 59 s.", "B3LYP relaxation in a fixed cell for the elastic constants, 2 runs (2 atoms, 6×6×6 k-mesh, 1 step): 12 to 13 s each on 16 vCPUs (AMD EPYC).", "r²SCAN single point for the elastic constants, 4 runs (2 atoms): from 3 s (6×6×6 k-mesh) to 11 s (10×10×10 k-mesh) on 4 vCPUs (AMD EPYC), summing to 29 s.", "Together these used 13 vCPU-minutes."]}}